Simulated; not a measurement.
{"conductor": "Ir (fcc)", "boundary": "Σ61 (650)[001] symmetric tilt boundary", "disorientation_deg": 10.4, "series": ["The resistance of grain boundaries in Ir (fcc): symmetric tilt about [001]", "The resistance of the Σ61 (650)[001] symmetric tilt boundary in cubic conductors"], "method": "Landauer transmission at zero bias between two semi-infinite perfect crystals, from plane-wave PAW DFT in our DFT code, in r²SCAN, PBEsol, LAK (the meta-GGA of Lebeda, Aschebrock and Kümmel) and PBEsol+SOC (with spin–orbit coupling), all on one structure. The junction's potential comes from a slab of 437 atoms, with about 15 Å or more of each crystal, k-points that span 38 Å or more, a Gaussian smearing of 0.1 eV and no search for lower electronic states. Each crystal's potential comes from a bulk run of its own. The plane waves fade out smoothly around 570 eV in r²SCAN, 330 eV in PBEsol, 570 eV in LAK and 330 eV in PBEsol+SOC. The conductance per area, G, is averaged over the electrons' energies at 300 K, with the atoms at rest, and is summed over 163 inequivalent k-points in r²SCAN, which the program refined. With G₁ and G₂ the perfect crystals' ballistic conductances, the specific resistance is 1/G − (1/G₁ + 1/G₂)/2, a formula that takes the arriving electrons' directions to be randomised. 1 fΩ m² is 10⁻¹⁵ Ω m². In r²SCAN, PBEsol, LAK and PBEsol+SOC we left out the program's second self-consistent run, at 300 K and on refined k-points.", "structure_found_by": "The clean boundary is flat, ordered and at 0 K. 6,472 trials on interatomic potentials, ranked by the learned potential PET-MAD, proposed its forms. r²SCAN relaxed the best in a periodic bicrystal, whose boundaries are about 12 Å apart, and this is the lowest that ended soundly, or the simplest that ties with it. It was then set between two perfect crystals at r²SCAN's lattice, which were held at the offset of that bicrystal's grains, and r²SCAN relaxed the 24 Å between them again, in a slab with about 7 Å or more of each.", "tests": "On 15 ordered grain boundaries in 11 conductors, 25 Å of each crystal in the slab changed the resistance by at most 0.5%. Relaxing a region about 10 Å thicker around each of those boundaries changed its resistance by at most 2%. As a second code, SIESTA with TBtrans repeated 200 of our smaller ordered boundaries in PBEsol, on the same structures and by the same formula. Of those, 95 had a guest, and 183 were drawn at random. It gave no result on 2 more. Our DFT code's whole resistance differed from SIESTA's by a median 1.3%, and by at most 20%.", "lab_check": "This method missed its lab check. As a share of what measured polycrystals show for each boundary crossed, which is itself uncertain by up to twofold, the median resistance of clean coincidence boundaries was about 90% in Al, 20% in Cu and 20% in Ni. Against less certain measurements it was about 50% in Au and 80% in Mo. Aluminium's coherent twin resisted 9 times as much as in its one measurement, in each of two programs. Earlier studies by this method missed too, as real boundaries in bulk metals resisted more than the calculated ones.", "doubts": ["Some of these results are doubtful; see the notes after them."], "results": {"r²SCAN": {"specific_resistance_fOhm_m2": 0.247, "conductance_per_fOhm_m2": 1.349, "perfect_crystal's_ballistic_conductance_per_fOhm_m2": 2.02, "percent_of_channels_reflected": 33.3, "program's_estimate_of_the_k_sum's_error_in_the_conductance_percent": 0.9}, "PBEsol": {"specific_resistance_fOhm_m2": 0.245, "conductance_per_fOhm_m2": 1.359, "perfect_crystal's_ballistic_conductance_per_fOhm_m2": 2.04, "percent_of_channels_reflected": 33.3, "program's_estimate_of_the_k_sum's_error_in_the_conductance_percent": 0.8}, "LAK": {"specific_resistance_fOhm_m2": 0.255, "conductance_per_fOhm_m2": 1.321, "perfect_crystal's_ballistic_conductance_per_fOhm_m2": 1.99, "percent_of_channels_reflected": 33.7, "program's_estimate_of_the_k_sum's_error_in_the_conductance_percent": 0.8}, "PBEsol+SOC": {"specific_resistance_fOhm_m2": 0.271, "conductance_per_fOhm_m2": 1.267, "perfect_crystal's_ballistic_conductance_per_fOhm_m2": 1.93, "percent_of_channels_reflected": 34.3, "program's_estimate_of_the_k_sum's_error_in_the_conductance_percent": 0.8}}, "range_across_methods_as_percent_of_their_mean": 10.1, "resistivity_that_one_such_boundary_across_a_line_every_10_nm_would_add_uOhm_cm": {"r²SCAN": 2.47, "PBEsol": 2.45, "LAK": 2.55, "PBEsol+SOC": 2.71}, "copper_calculated_likewise": {"boundary": "Σ61 (650)[001] symmetric tilt boundary", "specific_resistance_fOhm_m2": {"r²SCAN": 0.0509, "PBEsol": 0.0508, "LAK": 0.0529}, "this_boundary's_over_that": {"r²SCAN": 4.9, "PBEsol": 4.8, "LAK": 4.8}}, "the_boundary": {"about": "In r²SCAN, for the clean boundary in the periodic bicrystal. A bond joins atoms within 3.28 Å. An atom is disturbed if its neighbours lie, as a root mean square, over a tenth of the shortest bond from their places in either grain.", "lattice_constants_A": [3.845, 3.845, 3.845], "energy_J_m2": 1.447, "excess_volume_A3_per_A2": 0.24, "repeat's_area_A2": 115.5, "the_boundary's_plane_is": "no mirror or glide plane", "disturbed_atoms_per_nm2": 19.1, "net_bonds_missing_per_nm2": 13.9, "shortest_distances_A": {"bicrystal": {"Ir–Ir": 2.41}, "bulk": {"Ir–Ir": 2.72}}}, "its_electrons": {"method": "r²SCAN", "percent_reflected_at_0.15_eV_below_the_Fermi_level_at_it_and_0.15_eV_above": [34, 33, 33], "least_and_most_Bader_charge_e": {"between_the_crystals": {"Ir": [-0.04, 0.03]}, "in_the_lower_crystal": {"Ir": 0.0}}}, "structure": {"repeat_in_the_plane_A": [[7.69, 0.0, 0.0], [-1.9225, 15.0151, 0.0]], "lower_crystal": {"fills_the_heights_below_A": 0.185, "vectors_A": [[-3.845, 0.0, 0.0], [1.9225, -15.0151, 0.0], [0.0, 2.7076, 0.2462]], "atoms_A": [["Ir", -0.956, 7.509, 6.215]]}, "atoms_between_A": [["Ir", 6.733, 2.586, 0.295], ["Ir", 2.889, 2.587, 0.295], ["Ir", 6.733, 5.301, 0.539], ["Ir", 2.888, 5.301, 0.539], ["Ir", -0.957, 8.009, 0.801], ["Ir", 2.888, 8.009, 0.8], ["Ir", -0.956, 10.706, 1.056], ["Ir", 2.888, 10.706, 1.058], ["Ir", -0.956, 13.404, 1.292], ["Ir", 2.888, 13.403, 1.292], ["Ir", 0.965, 1.094, 1.53], ["Ir", 4.811, 1.095, 1.529], ["Ir", 0.965, 3.815, 1.761], ["Ir", 4.811, 3.815, 1.762], ["Ir", 0.966, 6.534, 2.016], ["Ir", 4.81, 6.534, 2.017], ["Ir", 0.965, 9.237, 2.291], ["Ir", 4.81, 9.238, 2.29], ["Ir", 0.965, 11.93, 2.547], ["Ir", 4.811, 11.931, 2.547], ["Ir", 0.965, 14.63, 2.765], ["Ir", 4.81, 14.63, 2.766], ["Ir", 2.887, 2.33, 2.979], ["Ir", 6.733, 2.33, 2.982], ["Ir", 2.888, 5.059, 3.221], ["Ir", 6.732, 5.058, 3.22], ["Ir", 2.888, 7.771, 3.518], ["Ir", -0.958, 7.773, 3.516], ["Ir", 2.887, 10.464, 3.787], ["Ir", -0.957, 10.465, 3.785], ["Ir", 2.888, 13.155, 4.018], ["Ir", -0.958, 13.152, 4.021], ["Ir", 4.808, 0.841, 4.227], ["Ir", 0.966, 0.841, 4.226], ["Ir", 4.809, 3.571, 4.44], ["Ir", 0.964, 3.571, 4.44], ["Ir", 4.81, 6.297, 4.717], ["Ir", 0.963, 6.298, 4.709], ["Ir", 4.81, 9.003, 5.021], ["Ir", 0.963, 9.003, 5.026], ["Ir", 4.809, 11.679, 5.292], ["Ir", 0.964, 11.68, 5.292], ["Ir", 4.807, 14.372, 5.483], ["Ir", 0.965, 14.37, 5.482], ["Ir", 6.732, 2.077, 5.665], ["Ir", 2.884, 2.073, 5.662], ["Ir", 6.73, 4.81, 5.88], ["Ir", 2.887, 4.815, 5.879], ["Ir", -0.96, 7.536, 6.214], ["Ir", 2.886, 7.536, 6.225], ["Ir", 2.887, 10.219, 6.535], ["Ir", -0.958, 10.217, 6.549], ["Ir", -0.96, 12.897, 6.757], ["Ir", 2.887, 12.897, 6.761], ["Ir", 4.809, 0.586, 6.913], ["Ir", 0.961, 0.584, 6.914], ["Ir", 4.798, 3.328, 7.092], ["Ir", 0.972, 3.329, 7.092], ["Ir", 0.959, 6.068, 7.375], ["Ir", 4.809, 6.066, 7.393], ["Ir", 4.808, 8.758, 7.757], ["Ir", 0.963, 8.76, 7.769], ["Ir", 0.974, 11.423, 8.06], ["Ir", 4.802, 11.418, 8.064], ["Ir", 0.96, 14.117, 8.212], ["Ir", 4.809, 14.118, 8.211], ["Ir", 6.729, 1.837, 8.331], ["Ir", 2.885, 1.836, 8.336], ["Ir", 2.886, 4.595, 8.519], ["Ir", 6.725, 4.596, 8.52], ["Ir", 2.885, 7.301, 8.93], ["Ir", 6.732, 7.297, 8.943], ["Ir", -0.95, 9.953, 9.351], ["Ir", 2.884, 9.942, 9.356], ["Ir", -0.959, 12.639, 9.539], ["Ir", 2.885, 12.641, 9.54], ["Ir", 4.804, 0.349, 9.608], ["Ir", 0.96, 0.349, 9.611], ["Ir", 0.958, 3.103, 9.721], ["Ir", 4.807, 3.109, 9.723], ["Ir", 0.924, 5.785, 9.987], ["Ir", 4.838, 5.812, 10.039], ["Ir", 4.831, 8.483, 10.487], ["Ir", 0.963, 8.464, 10.525], ["Ir", 4.814, 11.155, 10.9], ["Ir", 0.962, 11.147, 10.902], ["Ir", 0.961, 13.926, 10.936], ["Ir", 4.805, 13.929, 10.936], ["Ir", 6.721, 1.635, 10.975], ["Ir", 2.881, 1.636, 10.976], ["Ir", 2.884, 4.37, 11.088], ["Ir", 6.728, 4.344, 11.085], ["Ir", 4.002, 6.852, 12.25], ["Ir", 1.639, 6.59, 12.252], ["Ir", -0.961, 9.649, 12.227], ["Ir", -0.962, 12.516, 12.307], ["Ir", 2.883, 12.507, 12.305], ["Ir", 4.804, 0.226, 12.309], ["Ir", 0.958, 0.237, 12.309], ["Ir", 4.799, 2.945, 12.311], ["Ir", 0.954, 2.94, 12.31], ["Ir", 2.887, 9.693, 12.381], ["Ir", 6.705, 6.924, 12.993], ["Ir", 2.872, 4.318, 13.546], ["Ir", 6.714, 4.27, 13.549], ["Ir", 6.721, 1.612, 13.635], ["Ir", 2.878, 1.626, 13.637], ["Ir", 0.957, 13.926, 13.675], ["Ir", 4.804, 13.908, 13.675], ["Ir", 0.949, 11.155, 13.723], ["Ir", 4.816, 11.162, 13.727], ["Ir", 0.948, 8.468, 14.054], ["Ir", 4.824, 8.488, 14.104], ["Ir", 4.814, 5.822, 14.521], ["Ir", 0.915, 5.805, 14.569], ["Ir", 4.794, 3.096, 14.901], ["Ir", 0.954, 3.091, 14.902], ["Ir", 4.8, 0.348, 15.004], ["Ir", 0.956, 0.345, 15.005], ["Ir", -0.961, 12.636, 15.067], ["Ir", 2.878, 12.638, 15.076], ["Ir", 2.873, 9.937, 15.219], ["Ir", -0.961, 9.974, 15.298], ["Ir", 6.719, 7.3, 15.686], ["Ir", 2.876, 7.292, 15.69], ["Ir", 2.872, 4.6, 16.088], ["Ir", 6.719, 4.579, 16.102], ["Ir", 2.876, 1.833, 16.286], ["Ir", 6.72, 1.826, 16.285], ["Ir", 4.797, 14.116, 16.406], ["Ir", 0.959, 14.115, 16.406], ["Ir", 4.803, 11.428, 16.565], ["Ir", 0.958, 11.43, 16.569], ["Ir", 4.79, 8.761, 16.85], ["Ir", 0.962, 8.763, 16.84], ["Ir", 4.795, 6.061, 17.206], ["Ir", 0.955, 6.065, 17.219], ["Ir", 4.796, 3.32, 17.527], ["Ir", 0.953, 3.319, 17.527], ["Ir", 0.953, 0.579, 17.7], ["Ir", 4.8, 0.579, 17.702], ["Ir", 2.88, 12.893, 17.857], ["Ir", -0.967, 12.893, 17.856], ["Ir", 2.877, 10.216, 18.066], ["Ir", -0.967, 10.214, 18.075], ["Ir", -0.969, 7.533, 18.38], ["Ir", 2.877, 7.532, 18.395], ["Ir", 6.72, 4.808, 18.732], ["Ir", 2.877, 4.812, 18.727], ["Ir", 6.721, 2.074, 18.948], ["Ir", 2.876, 2.071, 18.948], ["Ir", 4.803, 14.368, 19.129], ["Ir", 0.952, 14.369, 19.128], ["Ir", 4.799, 11.678, 19.326], ["Ir", 0.957, 11.68, 19.325], ["Ir", 4.801, 9.0, 19.587], ["Ir", 0.953, 8.999, 19.582], ["Ir", 4.804, 6.299, 19.886], ["Ir", 0.95, 6.299, 19.892], ["Ir", 4.798, 3.569, 20.174], ["Ir", 0.956, 3.57, 20.175], ["Ir", 4.801, 0.841, 20.394], ["Ir", 0.954, 0.841, 20.394], ["Ir", 2.878, 13.152, 20.595], ["Ir", -0.967, 13.152, 20.598], ["Ir", 2.877, 10.462, 20.828], ["Ir", -0.967, 10.46, 20.824], ["Ir", 2.878, 7.769, 21.093], ["Ir", -0.968, 7.769, 21.108], ["Ir", 2.878, 5.057, 21.389], ["Ir", 6.722, 5.058, 21.391], ["Ir", 2.877, 2.328, 21.629], ["Ir", 6.723, 2.327, 21.629], ["Ir", 0.955, 14.626, 21.844], ["Ir", 4.8, 14.626, 21.844], ["Ir", 0.956, 11.926, 22.068], ["Ir", 4.8, 11.925, 22.069], ["Ir", 0.956, 9.233, 22.32], ["Ir", 4.8, 9.233, 22.322], ["Ir", 0.955, 6.532, 22.592], ["Ir", 4.8, 6.533, 22.591], ["Ir", 0.956, 3.813, 22.85], ["Ir", 4.8, 3.813, 22.85], ["Ir", 0.955, 1.093, 23.093], ["Ir", 4.8, 1.093, 23.092], ["Ir", -0.967, 13.401, 23.316], ["Ir", 2.878, 13.401, 23.316], ["Ir", -0.967, 10.706, 23.557], ["Ir", 2.878, 10.706, 23.557], ["Ir", -0.967, 8.01, 23.816], ["Ir", 2.878, 8.009, 23.813], ["Ir", 6.723, 5.302, 24.072], ["Ir", 2.879, 5.302, 24.072]], "upper_crystal": {"fills_the_heights_above_A": 24.183, "vectors_A": [[3.845, 0.0, 0.0], [-1.9225, 15.0151, 0.0], [0.0, -2.7076, 0.2462]], "atoms_A": [["Ir", 6.723, 7.506, 18.399]]}}, "notes_on_the_results": {"doubts": ["In the transmission's longer slab r²SCAN leaves a force of 0.14 eV/Å on a relaxed atom."]}, "run_times": ["r²SCAN relaxation between two leads, in our DFT code (305 atoms): 83 s on one H100.", "r²SCAN transmission in our DFT code (437 atoms): 2,375 s on one H100.", "PBEsol transmission in our DFT code (437 atoms): 877 s on one H100.", "LAK transmission in our DFT code (437 atoms): 2,647 s on one H100.", "transmission in our DFT code, with no result as it ran out of memory: 224 s on one H100.", "PBEsol+SOC transmission in our DFT code, in which at least one calculation stopped for want of memory: 2,719 s on 32 vCPUs (Intel Xeon).", "PBEsol+SOC transmission in our DFT code (437 atoms): 9,001 s on one H100."]}